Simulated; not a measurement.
{"formula": "Sr9Cu2Zn4O14", "space_group": "C2/m", "property": "point defect", "of": {"defect": "Mg on Cu's site"}, "method": {"name": "r²SCAN supercell at one k-point, searched from several starting structures in PBEsol, corrected for its size, and set against HSE06's band edges", "program": "VASP 6.6.1, with our DFT code for the band edges and the permittivity, and pydefect 0.10.1 for the correction"}, "notes": ["Charges from +1 to −1 were calculated, in a supercell of 87 atoms whose images lie 10.8 Å apart. There, at one mean-value k-point, away from Γ, VASP relaxed eleven defect structures with PBEsol, and then, with r²SCAN, the best at each charge that the defect held. A relaxation stops, often at its first step in the second functional, once it is predicted to gain under 4 meV more in the first or 8 meV in the second, and that gain is counted. One that runs out of steps may have up to 50 meV left. The size correction (after Kumagai and Oba) uses a static permittivity of 12.0 to 13.2 by axis.", "O₂ is taken as no richer than at 1000 K and 1 bar, and all else is at 0 K.", "This Mg has its usual valence at a charge of +1, so at −1 the last electrons may be trapped on the host's atoms beside it, or lie in its own 3s shell. Only the nearest neighbours are listed, so longer bonds may be left out. HSE06 often makes so wide a gap too narrow, by a few tenths of an eV or, in the widest, by over 2 eV, so levels may lie further from one edge or both than is given, and one just inside the true gap may be missed. The edges' error also passes into the formation energies of charged states, and of those with a shallow or localised carrier.", "The remaining notes are on the crystal's structure and ground state.", "r²SCAN binds monovalent Cu in oxides too weakly against divalent Cu and the metal, by about 0.1 eV for each Cu atom in our test against measurement. So it makes Cu₂O unstable against CuO and Cu, though the real one is stable.", "r²SCAN puts Cu's and Ag's filled d levels too high, so such a compound's gap is typically 0.8 to 1.5 eV too narrow, and can close."], "values": {"host_band_gap_eV": 3.63, "stable_charges": [1, -1], "further_charges_may_be_stable": true, "transition_levels": [{"charges": "+1/-1", "above_valence_band_eV": 3.51, "below_conduction_band_eV": 0.12}], "formation_energy_with_fermi_level_at_valence_band_top_eV": {"+1": 0.49, "0": 4.0, "-1": 7.5}, "formation_energy_with_fermi_level_in_mid_gap_eV": 2.3, "growth_for_these_energies": {"favours_the_defect": "most", "chemical_potentials_from_elements_at_0_K_eV": {"Mg": -3.94, "Cu": 0.0}, "in_equilibrium_with": ["solid SrO from the Materials Project", "solid Sr₂CuO₃ from the Materials Project", "solid MgO from the Materials Project"]}}, "structure": {"cell": {"a": 22.109, "b": 3.614, "c": 11.298, "beta": 98.62}, "sites": [["Sr", "2a", 0, 0, 0], ["Sr", "4i", 0.0096, 0, 0.3087], ["Sr", "4i", 0.1866, 0, 0.3977], ["Sr", "4i", 0.1862, 0, 0.7251], ["Sr", "4i", 0.1934, 0, 0.0703], ["Cu", "4i", 0.3933, 0, 0.1238], ["Zn", "4i", 0.3899, 0, 0.7972], ["Zn", "4i", 0.3975, 0, 0.4616], ["O", "4i", 0.0811, 0, 0.5906], ["O", "4i", 0.0936, 0, 0.1437], ["O", "4i", 0.2974, 0, 0.7689], ["O", "4i", 0.3033, 0, 0.4297], ["O", "4i", 0.3095, 0, 0.0986], ["O", "4i", 0.4114, 0, 0.6355], ["O", "4i", 0.4748, 0, 0.1497]], "relaxed_in": "r²SCAN", "starting_structure": "a measured one from the Crystallography Open Database"}, "ground_state": {"method": "r²SCAN", "program": "our DFT code", "energy_above_hull_meV_per_atom": 2, "magnetic_order": "none"}, "notes_on_the_results": {"notes": ["Aligned by the mean electrostatic potential, HSE06's valence-band top lies 1.03 eV below r²SCAN's, and its conduction-band bottom 0.26 eV above r²SCAN's, whose gap is 2.34 eV with the supercell's settings. Unless it is said below, a deep level stays put while those edges move, so its depth changes by that edge's shift.", "The level (+1/−1) takes more than one electron at once, but there the charge 0 lies 0.00 eV higher, so near that a negative U isn't shown.", "At a charge of +1, it has 3 O at 1.88 to 2.22 Å, where Cu had 2 O at 1.78 to 1.83 Å, and lies 0.9 Å off the site. At a charge of −1, it has 2 O at 1.87 to 1.95 Å, where Cu had 2 O at 1.78 to 1.83 Å, and lies 0.4 Å off the site.", "These energies put the crystal 2 meV per atom above its competing phases of other formulas, which is within the functional's error, so it is taken as level with them, which narrows the chemical potentials' range or fixes them.", "At a charge of −1 the extra electrons spread widely from each of the search's usual starting structures that settled in PBEsol, whose conduction band lies too low. So three distorted starting structures were relaxed again at a k-point where that band lies 0.54 eV higher. The lowest structure that kept those electrons localised was relaxed in r²SCAN at the usual k-point, and kept them there too."], "on_the_method": {"known_error": "Twenty donors' levels were 0.15 eV from measured ones on average, but the seven deeper than 0.1 eV were 0.4 off and the worst 1.4; formation energies were 0.5 eV off for Schottky and Frenkel pairs, nearly all in halides, and a like calculation of neutral oxygen vacancies was 0.8 eV off."}}, "run_times": {"this_property": ["Our DFT code, r²SCAN single point (29 atoms, 40 k-points): 28 s on 4 vCPUs (AMD EPYC).", "Our DFT code, HSE06 single point with band energies (29 atoms, 40 k-points, bands at 2 k-points): 4.3 min on 32 vCPUs (AMD EPYC).", "Our DFT code, r²SCAN single point with band energies (29 atoms, 60 k-points, bands at 4 k-points): 11 s on 16 vCPUs (AMD EPYC).", "Our DFT code, r²SCAN DFPT Γ-point phonons, permittivity and Born charges with their ground state (29 atoms, 40 k-points, further k-points of its own for the field's response): 3.1 min on 16 vCPUs (AMD EPYC).", "pydefect, finite-size charge corrections, 10 runs: 2 to 3 s each on 4 vCPUs (AMD EPYC), summing to 28 s.", "Its runs, timed or not, include those on the perfect crystal, and any on an element, but not those behind its hull of competing phases."]}}